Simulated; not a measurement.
{"formula": "YZrPd4Al2", "space_group": "P-6m2", "property": "Bader charges", "method": {"name": "r²SCAN, with Bader's analysis of the density", "program": "our DFT code", "known_error": "In our tests on over 100 crystals, our DFT code's and VASP's mean charges of an element differed by 0.01 e in the median, and by about 0.3 e at most, in perchlorates, where our DFT code's match a calculation with all the electrons."}, "notes": ["A Bader charge is not an oxidation state: in a salt it's usually smaller, and in an alloy it also counts how the atoms share the space.", "Our own script averages the atoms' charges, and gives any maximum of the density on a bond between two like atoms of a non-metal or metalloid to those atoms.", "Electrons between the atoms, as in an electride, count as an atom's unless the density has a maximum there."], "values": {"mean_charges_e": {"Y": 1.77, "Zr": 1.75, "Pd": -1.64, "Al": 1.52}, "mean_basin_volumes_Å3": {"Y": 15.0, "Zr": 14.2, "Pd": 23.8, "Al": 9.4}}, "structure": {"cell": {"a": 4.31, "c": 8.897}, "sites": [["Y", "1a", 0, 0, 0], ["Zr", "1d", "1/3", "2/3", 0.5], ["Pd", "2g", 0, 0, 0.342], ["Pd", "2h", "1/3", "2/3", 0.178], ["Al", "2i", "2/3", "1/3", 0.2619]], "relaxed_in": "r²SCAN", "starting_structure": "a calculated one from the Open Quantum Materials Database"}, "ground_state": {"method": "r²SCAN", "program": "our DFT code", "energy_above_hull_meV_per_atom": 9, "magnetic_order": "none"}, "run_times": {"this_property": ["Our DFT code, r²SCAN single point with Bader charges (8 atoms, 864 k-points): 35 s on 4 vCPUs (AMD EPYC)."]}}